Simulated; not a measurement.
{"formula": "Ba2MnZrTe5", "space_group": "Cmc2_1", "property": "effective masses", "method": {"name": "r²SCAN+rVV10 without spin–orbit coupling or phonons, as the bare bands' conductivity masses, averaged over each edge's carriers at 300 K", "program": "The DFT code and BoltzTraP2 26.3.1", "known_error": "We have no test on magnets, whose masses depend strongly on the functional."}, "notes": ["A carrier's mass is the harmonic mean over directions.", "The distance to the next band is the least at one k-point, among the states within 0.1 eV of the edge.", "The masses are averaged over magnetic domains.", "The moments are held in their order, which a real crystal may have lost at 300 K. Another order, even of nearly the same energy, can halve or double a heavy mass.", "The remaining notes are on the crystal's structure and ground state.", "The ground state's band edges weren't searched for again with spin–orbit coupling, so its gap with that may be too wide. The ground state's two gaps alone don't show whether spin–orbit coupling has inverted the bands.", "Without a U, the gap in r²SCAN+rVV10 of a compound with moments on an open d shell can be several times too narrow.", "With spin–orbit coupling a gap in r²SCAN+rVV10 is usually too narrow, unless the bands are inverted, so it needn't be nearer the real one than the gap without.", "r²SCAN+rVV10 can choose the wrong magnetic order, or give one to a crystal that really has none."], "caution": "Some of these results are doubtful; see the notes after them.", "values": {"electron_mass_mₑ": 0.51, "electron_masses_by_direction_mₑ": {"along a": 0.21, "along c": 1.2, "along b": 6.2}, "electron_density_of_states_mass_mₑ": 0.92, "effective_density_of_conduction_states_at_300_K_per_cm3": 2.2e+19, "distance_to_the_next_conduction_band_of_its_spin_eV": 0.11, "hole_mass_mₑ": 1.2, "hole_masses_by_direction_mₑ": {"along c": 0.88, "along b": 1.1, "along a": 2.0}, "hole_density_of_states_mass_mₑ": 1.4, "effective_density_of_valence_states_at_300_K_per_cm3": 4.2e+19, "distance_to_the_next_valence_band_of_its_spin_eV": 0.01}, "structure": {"cell": {"a": 4.458, "b": 19.893, "c": 13.896}, "sites": [["Ba", "4a", 0, 0.1243, 0], ["Ba", "4a", 0, 0.1151, 0.3728], ["Mn", "4a", 0, 0.4334, 0.1228], ["Zr", "4a", 0, 0.2033, 0.704], ["Te", "4a", 0, 0.057, 0.7318], ["Te", "4a", 0, 0.3024, 0.0565], ["Te", "4a", 0, 0.2897, 0.3422], ["Te", "4a", 0, 0.3475, 0.6891], ["Te", "4a", 0, 0.4998, 0.9579]], "relaxed_in": "r²SCAN+rVV10", "starting_structure": "a calculated one from the Alexandria database"}, "ground_state": {"method": "r²SCAN+rVV10", "program": "dft", "energy_above_hull_meV_per_atom": 32, "magnetic_order": "antiferromagnetic"}, "notes_on_the_results": {"notes": ["Spin–orbit coupling, which is left out, takes much of r²SCAN+rVV10's gap, so the real masses may be far from these, and even several times lighter.", "The gap of these bands, 0.38 eV, is well under HSE06's, 0.69, so a light band's mass is probably too light.", "The real crystal may be a metal, without these band edges.", "The magnetic cell is twice as large as the crystal's primitive cell. That folds the bands, so the next band can be the same one, brought from another wavevector.", "The remaining notes are on the crystal's structure and ground state.", "The crystal's relaxation moved far from the starting structure."]}, "run_times": {"this_property": ["r²SCAN+rVV10 single point with band energies, 9 runs (36 atoms, 80 k-points, spin-polarised): from 2.3 min (bands at 20 k-points) to 13 min (bands at 264 k-points) on 16 vCPUs (AMD EPYC), summing to 87 min.", "BoltzTraP2, band interpolation and Boltzmann transport (36 atoms, 16 bands, 645 irreducible k-points): 14 s on 4 vCPUs (Intel Xeon).", "Together these used 23 vCPU-hours."]}}